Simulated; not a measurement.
{"series": "Core levels after adsorption of AlMe2(OiPr) on NHx-ended nitrides", "what_changes": "the nitride", "about": "These values are gathered from the members' own records, and the series may have further members that aren't given here. A pair of members is compared in the methods that have both. The methods disagree on it if two put it in opposite orders, each by more than any stated margin, and it's otherwise too close to tell if one is within that margin. Signs are counted likewise. A percentage is null where the mean size is within the margin. Agreement between methods doesn't show that they're right.", "quantities": [{"quantity": "Al 2p3/2 binding energy from the clean face's vacuum level, in eV", "methods_and_checks": ["Plane-wave PAW DFT in VASP 6.6.1, as the difference of total energies with and without a core hole, corrected on a surface for the hole's periodic images. Each functional takes the same structure, which r²SCAN+rVV10 in our DFT code relaxed, mostly from a learned potential's proposal. Each element's binding energies are tied to one measured line, so the functionals' agreement on their size shows little, and it's their changes between members that test them. The runs have a frozen core, and on our test molecules r²SCAN's 2p shifts of Al, Si, P and S were on average 6 to 7% larger than all-electron PySCF's, by up to 0.6 eV, and some metals' were off by as large a share or more. A small shift whose initial- and final-state parts nearly cancel can be off by a larger one. A member with unlike atoms of an element gives the sort that its note names. Unless the quantity names an element, that atom can be of another element from one member to the next, as the one that binds comes first. Outside metals each face has its own zero, its vacuum level, so a change of binding energy between faces includes that of their potentials, and spectra wouldn't show it as it stands. Members can differ in their site and coverage, and their own records have the known errors."], "members": [{"member": "AlN(0001), with NH₂ on three in four of the top Al atoms and NH₃ on the rest", "note": "2p3/2 of Al in AlMe2(OiPr), bonded to O and 2 C, and to N of the surface; its own record has a doubt; its sort is unchecked against measurements", "r²SCAN": 76.72, "HSE06": 76.65, "PBEsol": 76.63}, {"member": "β-Si₃N₄(0001) with 6.0 NH₂ and 6.0 NH per nm²", "note": "2p3/2 of Al in AlMe2(OiPr), bonded to O and 2 C, and to N of the surface; its sort is unchecked against measurements", "r²SCAN": 76.62, "HSE06": 76.55, "PBEsol": 76.53}], "agreement": {"margin": 0.1, "all methods": {"on_each_member's_sign": {"agree": 2, "disagree": 0}, "on_each_pair's_order": {"agree": 0, "disagree": 0, "too_close_to_tell": 1}}, "HSE06 against r²SCAN": {"on_each_member's_sign": {"agree": 2, "disagree": 0}, "on_each_pair's_order": {"agree": 0, "disagree": 0, "too_close_to_tell": 1}, "mean_difference": -0.07, "mean_absolute_difference_as_percent_of_the_mean_size": 0.1, "mean_absolute_difference_in_changes_between_members_as_percent_of_their_mean_size": null}, "PBEsol against r²SCAN": {"on_each_member's_sign": {"agree": 2, "disagree": 0}, "on_each_pair's_order": {"agree": 0, "disagree": 0, "too_close_to_tell": 1}, "mean_difference": -0.09, "mean_absolute_difference_as_percent_of_the_mean_size": 0.1, "mean_absolute_difference_in_changes_between_members_as_percent_of_their_mean_size": null}}}, {"quantity": "shift from free AlMe2(OiPr)'s Al bonded to O and 2 C, in eV", "methods_and_checks": ["Plane-wave PAW DFT in VASP 6.6.1, as the difference of total energies with and without a core hole, corrected on a surface for the hole's periodic images. Each functional takes the same structure, which r²SCAN+rVV10 in our DFT code relaxed, mostly from a learned potential's proposal. Each element's binding energies are tied to one measured line, so the functionals' agreement on their size shows little, and it's their changes between members that test them. The runs have a frozen core, and on our test molecules r²SCAN's 2p shifts of Al, Si, P and S were on average 6 to 7% larger than all-electron PySCF's, by up to 0.6 eV, and some metals' were off by as large a share or more. A small shift whose initial- and final-state parts nearly cancel can be off by a larger one. A member with unlike atoms of an element gives the sort that its note names. Unless the quantity names an element, that atom can be of another element from one member to the next, as the one that binds comes first. Outside metals each face has its own zero, its vacuum level, so a change of binding energy between faces includes that of their potentials, and spectra wouldn't show it as it stands. Members can differ in their site and coverage, and their own records have the known errors."], "members": [{"member": "AlN(0001), with NH₂ on three in four of the top Al atoms and NH₃ on the rest", "note": "2p3/2 of Al in AlMe2(OiPr), bonded to O and 2 C, and to N of the surface; counted from free AlMe2(OiPr)'s Al bonded to O and 2 C; its own record has a doubt; its sort is unchecked against measurements", "r²SCAN": -2.72, "HSE06": -2.78, "PBEsol": -2.74}, {"member": "β-Si₃N₄(0001) with 6.0 NH₂ and 6.0 NH per nm²", "note": "2p3/2 of Al in AlMe2(OiPr), bonded to O and 2 C, and to N of the surface; counted from free AlMe2(OiPr)'s Al bonded to O and 2 C; its sort is unchecked against measurements", "r²SCAN": -2.81, "HSE06": -2.88, "PBEsol": -2.84}, {"member": "TiN(111), with a full layer of NH in the places of the next N", "note": "2p3/2 of Al in AlMe2(OiPr), bonded to O and 2 C, and to N of the surface; counted from free AlMe2(OiPr)'s Al bonded to O and 2 C; its own record has a doubt; its sort is unchecked against measurements. With a hole in every cell the work function is under 2 eV, so the species probably draws too many electrons.", "r²SCAN": -3.87, "RPBE": -3.89, "PBEsol": -3.86}], "agreement": {"margin": 0.1, "all methods": {"on_each_member's_sign": {"agree": 3, "disagree": 0}, "on_each_pair's_order": {"agree": 2, "disagree": 0, "too_close_to_tell": 1}}, "PBEsol against r²SCAN": {"on_each_member's_sign": {"agree": 3, "disagree": 0}, "on_each_pair's_order": {"agree": 2, "disagree": 0, "too_close_to_tell": 1}, "mean_difference": -0.0133, "mean_absolute_difference_as_percent_of_the_mean_size": 0.6, "mean_absolute_difference_in_changes_between_members_as_percent_of_their_mean_size": 3.5}, "HSE06 against r²SCAN": {"on_each_member's_sign": {"agree": 2, "disagree": 0}, "on_each_pair's_order": {"agree": 0, "disagree": 0, "too_close_to_tell": 1}, "mean_difference": -0.065, "mean_absolute_difference_as_percent_of_the_mean_size": 2.4, "mean_absolute_difference_in_changes_between_members_as_percent_of_their_mean_size": null}}}, {"quantity": "O 1s binding energy from the clean face's vacuum level, in eV", "methods_and_checks": ["Plane-wave PAW DFT in VASP 6.6.1, as the difference of total energies with and without a core hole, corrected on a surface for the hole's periodic images. Each functional takes the same structure, which r²SCAN+rVV10 in our DFT code relaxed, mostly from a learned potential's proposal. Each element's binding energies are tied to one measured line, so the functionals' agreement on their size shows little, and it's their changes between members that test them. The runs have a frozen core, and on our test molecules r²SCAN's 2p shifts of Al, Si, P and S were on average 6 to 7% larger than all-electron PySCF's, by up to 0.6 eV, and some metals' were off by as large a share or more. A small shift whose initial- and final-state parts nearly cancel can be off by a larger one. A member with unlike atoms of an element gives the sort that its note names. Unless the quantity names an element, that atom can be of another element from one member to the next, as the one that binds comes first. Outside metals each face has its own zero, its vacuum level, so a change of binding energy between faces includes that of their potentials, and spectra wouldn't show it as it stands. Members can differ in their site and coverage, and their own records have the known errors."], "members": [{"member": "AlN(0001), with NH₂ on three in four of the top Al atoms and NH₃ on the rest", "note": "1s of O in AlMe2(OiPr), bonded to C and Al; its own record has a doubt; its sort is unchecked against measurements", "r²SCAN": 534.85, "HSE06": 534.79, "PBEsol": 535.0}, {"member": "β-Si₃N₄(0001) with 6.0 NH₂ and 6.0 NH per nm²", "note": "1s of O in AlMe2(OiPr), bonded to C and Al; its sort is unchecked against measurements", "r²SCAN": 534.63, "HSE06": 534.56, "PBEsol": 534.76}], "agreement": {"margin": 0.1, "all methods": {"on_each_member's_sign": {"agree": 2, "disagree": 0}, "on_each_pair's_order": {"agree": 1, "disagree": 0}}, "HSE06 against r²SCAN": {"on_each_member's_sign": {"agree": 2, "disagree": 0}, "on_each_pair's_order": {"agree": 1, "disagree": 0}, "mean_difference": -0.065, "mean_absolute_difference_as_percent_of_the_mean_size": 0.0, "mean_absolute_difference_in_changes_between_members_as_percent_of_their_mean_size": 4.5}, "PBEsol against r²SCAN": {"on_each_member's_sign": {"agree": 2, "disagree": 0}, "on_each_pair's_order": {"agree": 1, "disagree": 0}, "mean_difference": 0.14, "mean_absolute_difference_as_percent_of_the_mean_size": 0.0, "mean_absolute_difference_in_changes_between_members_as_percent_of_their_mean_size": 9.1}}}, {"quantity": "shift from free AlMe2(OiPr)'s O bonded to C and Al, in eV", "methods_and_checks": ["Plane-wave PAW DFT in VASP 6.6.1, as the difference of total energies with and without a core hole, corrected on a surface for the hole's periodic images. Each functional takes the same structure, which r²SCAN+rVV10 in our DFT code relaxed, mostly from a learned potential's proposal. Each element's binding energies are tied to one measured line, so the functionals' agreement on their size shows little, and it's their changes between members that test them. The runs have a frozen core, and on our test molecules r²SCAN's 2p shifts of Al, Si, P and S were on average 6 to 7% larger than all-electron PySCF's, by up to 0.6 eV, and some metals' were off by as large a share or more. A small shift whose initial- and final-state parts nearly cancel can be off by a larger one. A member with unlike atoms of an element gives the sort that its note names. Unless the quantity names an element, that atom can be of another element from one member to the next, as the one that binds comes first. Outside metals each face has its own zero, its vacuum level, so a change of binding energy between faces includes that of their potentials, and spectra wouldn't show it as it stands. Members can differ in their site and coverage, and their own records have the known errors."], "members": [{"member": "AlN(0001), with NH₂ on three in four of the top Al atoms and NH₃ on the rest", "note": "1s of O in AlMe2(OiPr), bonded to C and Al; counted from free AlMe2(OiPr)'s O bonded to C and Al; its own record has a doubt; its sort is unchecked against measurements", "r²SCAN": -1.95, "HSE06": -1.95, "PBEsol": -1.92}, {"member": "β-Si₃N₄(0001) with 6.0 NH₂ and 6.0 NH per nm²", "note": "1s of O in AlMe2(OiPr), bonded to C and Al; counted from free AlMe2(OiPr)'s O bonded to C and Al; its sort is unchecked against measurements", "r²SCAN": -2.16, "HSE06": -2.18, "PBEsol": -2.16}, {"member": "TiN(111), with a full layer of NH in the places of the next N", "note": "1s of O in AlMe2(OiPr), bonded to C and Al; counted from free AlMe2(OiPr)'s O bonded to C and Al; its own record has a doubt; its sort is unchecked against measurements. With a hole in every cell the work function is under 2 eV, so the species probably draws too many electrons.", "r²SCAN": -3.04, "RPBE": -3.09, "PBEsol": -2.99}], "agreement": {"margin": 0.1, "all methods": {"on_each_member's_sign": {"agree": 3, "disagree": 0}, "on_each_pair's_order": {"agree": 3, "disagree": 0}}, "PBEsol against r²SCAN": {"on_each_member's_sign": {"agree": 3, "disagree": 0}, "on_each_pair's_order": {"agree": 3, "disagree": 0}, "mean_difference": 0.0267, "mean_absolute_difference_as_percent_of_the_mean_size": 1.1, "mean_absolute_difference_in_changes_between_members_as_percent_of_their_mean_size": 4.6}, "HSE06 against r²SCAN": {"on_each_member's_sign": {"agree": 2, "disagree": 0}, "on_each_pair's_order": {"agree": 1, "disagree": 0}, "mean_difference": -0.01, "mean_absolute_difference_as_percent_of_the_mean_size": 0.5, "mean_absolute_difference_in_changes_between_members_as_percent_of_their_mean_size": 9.5}}}, {"quantity": "C 1s binding energy from the clean face's vacuum level, in eV", "methods_and_checks": ["Plane-wave PAW DFT in VASP 6.6.1, as the difference of total energies with and without a core hole, corrected on a surface for the hole's periodic images. Each functional takes the same structure, which r²SCAN+rVV10 in our DFT code relaxed, mostly from a learned potential's proposal. Each element's binding energies are tied to one measured line, so the functionals' agreement on their size shows little, and it's their changes between members that test them. The runs have a frozen core, and on our test molecules r²SCAN's 2p shifts of Al, Si, P and S were on average 6 to 7% larger than all-electron PySCF's, by up to 0.6 eV, and some metals' were off by as large a share or more. A small shift whose initial- and final-state parts nearly cancel can be off by a larger one. A member with unlike atoms of an element gives the sort that its note names. Unless the quantity names an element, that atom can be of another element from one member to the next, as the one that binds comes first. Outside metals each face has its own zero, its vacuum level, so a change of binding energy between faces includes that of their potentials, and spectra wouldn't show it as it stands. Members can differ in their site and coverage, and their own records have the known errors."], "members": [{"member": "AlN(0001), with NH₂ on three in four of the top Al atoms and NH₃ on the rest", "note": "1s of C in AlMe2(OiPr), bonded to 3 H and Al; its own record has a doubt; its sort is unchecked against measurements", "r²SCAN": 287.23, "HSE06": 287.26, "PBEsol": 287.32}, {"member": "β-Si₃N₄(0001) with 6.0 NH₂ and 6.0 NH per nm²", "note": "1s of C in AlMe2(OiPr), bonded to 3 H and Al; its sort is unchecked against measurements", "r²SCAN": 287.21, "HSE06": 287.22, "PBEsol": 287.29}], "agreement": {"margin": 0.1, "all methods": {"on_each_member's_sign": {"agree": 2, "disagree": 0}, "on_each_pair's_order": {"agree": 0, "disagree": 0, "too_close_to_tell": 1}}, "HSE06 against r²SCAN": {"on_each_member's_sign": {"agree": 2, "disagree": 0}, "on_each_pair's_order": {"agree": 0, "disagree": 0, "too_close_to_tell": 1}, "mean_difference": 0.02, "mean_absolute_difference_as_percent_of_the_mean_size": 0.0, "mean_absolute_difference_in_changes_between_members_as_percent_of_their_mean_size": null}, "PBEsol against r²SCAN": {"on_each_member's_sign": {"agree": 2, "disagree": 0}, "on_each_pair's_order": {"agree": 0, "disagree": 0, "too_close_to_tell": 1}, "mean_difference": 0.085, "mean_absolute_difference_as_percent_of_the_mean_size": 0.0, "mean_absolute_difference_in_changes_between_members_as_percent_of_their_mean_size": null}}}, {"quantity": "shift from free AlMe2(OiPr)'s C bonded to 3 H and Al, in eV", "methods_and_checks": ["Plane-wave PAW DFT in VASP 6.6.1, as the difference of total energies with and without a core hole, corrected on a surface for the hole's periodic images. Each functional takes the same structure, which r²SCAN+rVV10 in our DFT code relaxed, mostly from a learned potential's proposal. Each element's binding energies are tied to one measured line, so the functionals' agreement on their size shows little, and it's their changes between members that test them. The runs have a frozen core, and on our test molecules r²SCAN's 2p shifts of Al, Si, P and S were on average 6 to 7% larger than all-electron PySCF's, by up to 0.6 eV, and some metals' were off by as large a share or more. A small shift whose initial- and final-state parts nearly cancel can be off by a larger one. A member with unlike atoms of an element gives the sort that its note names. Unless the quantity names an element, that atom can be of another element from one member to the next, as the one that binds comes first. Outside metals each face has its own zero, its vacuum level, so a change of binding energy between faces includes that of their potentials, and spectra wouldn't show it as it stands. Members can differ in their site and coverage, and their own records have the known errors."], "members": [{"member": "AlN(0001), with NH₂ on three in four of the top Al atoms and NH₃ on the rest", "note": "1s of C in AlMe2(OiPr), bonded to 3 H and Al; counted from free AlMe2(OiPr)'s C bonded to 3 H and Al; its own record has a doubt; its sort is unchecked against measurements", "r²SCAN": -2.34, "HSE06": -2.36, "PBEsol": -2.35}, {"member": "β-Si₃N₄(0001) with 6.0 NH₂ and 6.0 NH per nm²", "note": "1s of C in AlMe2(OiPr), bonded to 3 H and Al; counted from free AlMe2(OiPr)'s C bonded to 3 H and Al; its sort is unchecked against measurements", "r²SCAN": -2.37, "HSE06": -2.39, "PBEsol": -2.38}, {"member": "TiN(111), with a full layer of NH in the places of the next N", "note": "1s of C in AlMe2(OiPr), bonded to 3 H and Al; counted from free AlMe2(OiPr)'s C bonded to 3 H and Al; its own record has a doubt; its sort is unchecked against measurements. With a hole in every cell the work function is under 2 eV, so the species probably draws too many electrons.", "r²SCAN": -3.21, "RPBE": -3.26, "PBEsol": -3.17}], "agreement": {"margin": 0.1, "all methods": {"on_each_member's_sign": {"agree": 3, "disagree": 0}, "on_each_pair's_order": {"agree": 2, "disagree": 0, "too_close_to_tell": 1}}, "PBEsol against r²SCAN": {"on_each_member's_sign": {"agree": 3, "disagree": 0}, "on_each_pair's_order": {"agree": 2, "disagree": 0, "too_close_to_tell": 1}, "mean_difference": 0.00667, "mean_absolute_difference_as_percent_of_the_mean_size": 0.8, "mean_absolute_difference_in_changes_between_members_as_percent_of_their_mean_size": 5.7}, "HSE06 against r²SCAN": {"on_each_member's_sign": {"agree": 2, "disagree": 0}, "on_each_pair's_order": {"agree": 0, "disagree": 0, "too_close_to_tell": 1}, "mean_difference": -0.02, "mean_absolute_difference_as_percent_of_the_mean_size": 0.8, "mean_absolute_difference_in_changes_between_members_as_percent_of_their_mean_size": null}}}, {"quantity": "shift from free AlMe2(OiPr)'s C bonded to H, O and 2 C, in eV", "methods_and_checks": ["Plane-wave PAW DFT in VASP 6.6.1, as the difference of total energies with and without a core hole, corrected on a surface for the hole's periodic images. Each functional takes the same structure, which r²SCAN+rVV10 in our DFT code relaxed, mostly from a learned potential's proposal. Each element's binding energies are tied to one measured line, so the functionals' agreement on their size shows little, and it's their changes between members that test them. The runs have a frozen core, and on our test molecules r²SCAN's 2p shifts of Al, Si, P and S were on average 6 to 7% larger than all-electron PySCF's, by up to 0.6 eV, and some metals' were off by as large a share or more. A small shift whose initial- and final-state parts nearly cancel can be off by a larger one. A member with unlike atoms of an element gives the sort that its note names. Unless the quantity names an element, that atom can be of another element from one member to the next, as the one that binds comes first. Outside metals each face has its own zero, its vacuum level, so a change of binding energy between faces includes that of their potentials, and spectra wouldn't show it as it stands. Members can differ in their site and coverage, and their own records have the known errors."], "members": [{"member": "AlN(0001), with NH₂ on three in four of the top Al atoms and NH₃ on the rest", "note": "1s of C in AlMe2(OiPr), bonded to H, O and 2 C; counted from free AlMe2(OiPr)'s C bonded to H, O and 2 C; its own record has a doubt; its sort is unchecked against measurements", "r²SCAN": -1.54, "HSE06": -1.55, "PBEsol": -1.55}, {"member": "β-Si₃N₄(0001) with 6.0 NH₂ and 6.0 NH per nm²", "note": "1s of C in AlMe2(OiPr), bonded to H, O and 2 C; counted from free AlMe2(OiPr)'s C bonded to H, O and 2 C; its sort is unchecked against measurements", "r²SCAN": -1.78, "HSE06": -1.8, "PBEsol": -1.79}, {"member": "TiN(111), with a full layer of NH in the places of the next N", "note": "1s of C in AlMe2(OiPr), bonded to H, O and 2 C; counted from free AlMe2(OiPr)'s C bonded to H, O and 2 C; its own record has a doubt; its sort is unchecked against measurements. With a hole in every cell the work function is under 2 eV, so the species probably draws too many electrons.", "r²SCAN": -2.28, "RPBE": -2.35, "PBEsol": -2.28}], "agreement": {"margin": 0.1, "all methods": {"on_each_member's_sign": {"agree": 3, "disagree": 0}, "on_each_pair's_order": {"agree": 3, "disagree": 0}}, "PBEsol against r²SCAN": {"on_each_member's_sign": {"agree": 3, "disagree": 0}, "on_each_pair's_order": {"agree": 3, "disagree": 0}, "mean_difference": -0.00667, "mean_absolute_difference_as_percent_of_the_mean_size": 0.4, "mean_absolute_difference_in_changes_between_members_as_percent_of_their_mean_size": 1.4}, "HSE06 against r²SCAN": {"on_each_member's_sign": {"agree": 2, "disagree": 0}, "on_each_pair's_order": {"agree": 1, "disagree": 0}, "mean_difference": -0.015, "mean_absolute_difference_as_percent_of_the_mean_size": 0.9, "mean_absolute_difference_in_changes_between_members_as_percent_of_their_mean_size": 4.2}}}, {"quantity": "shift from free AlMe2(OiPr)'s C bonded to 3 H and C, in eV", "methods_and_checks": ["Plane-wave PAW DFT in VASP 6.6.1, as the difference of total energies with and without a core hole, corrected on a surface for the hole's periodic images. Each functional takes the same structure, which r²SCAN+rVV10 in our DFT code relaxed, mostly from a learned potential's proposal. Each element's binding energies are tied to one measured line, so the functionals' agreement on their size shows little, and it's their changes between members that test them. The runs have a frozen core, and on our test molecules r²SCAN's 2p shifts of Al, Si, P and S were on average 6 to 7% larger than all-electron PySCF's, by up to 0.6 eV, and some metals' were off by as large a share or more. A small shift whose initial- and final-state parts nearly cancel can be off by a larger one. A member with unlike atoms of an element gives the sort that its note names. Unless the quantity names an element, that atom can be of another element from one member to the next, as the one that binds comes first. Outside metals each face has its own zero, its vacuum level, so a change of binding energy between faces includes that of their potentials, and spectra wouldn't show it as it stands. Members can differ in their site and coverage, and their own records have the known errors."], "members": [{"member": "AlN(0001), with NH₂ on three in four of the top Al atoms and NH₃ on the rest", "note": "1s of C in AlMe2(OiPr), bonded to 3 H and C; counted from free AlMe2(OiPr)'s C bonded to 3 H and C; its own record has a doubt; its sort is unchecked against measurements", "r²SCAN": -1.48, "HSE06": -1.47, "PBEsol": -1.5}, {"member": "β-Si₃N₄(0001) with 6.0 NH₂ and 6.0 NH per nm²", "note": "1s of C in AlMe2(OiPr), bonded to 3 H and C; counted from free AlMe2(OiPr)'s C bonded to 3 H and C; its sort is unchecked against measurements", "r²SCAN": -1.83, "HSE06": -1.84, "PBEsol": -1.86}, {"member": "TiN(111), with a full layer of NH in the places of the next N", "note": "1s of C in AlMe2(OiPr), bonded to 3 H and C; counted from free AlMe2(OiPr)'s C bonded to 3 H and C; its own record has a doubt; its sort is unchecked against measurements. With a hole in every cell the work function is under 2 eV, so the species probably draws too many electrons.", "r²SCAN": -2.23, "RPBE": -2.34, "PBEsol": -2.26}], "agreement": {"margin": 0.1, "all methods": {"on_each_member's_sign": {"agree": 3, "disagree": 0}, "on_each_pair's_order": {"agree": 3, "disagree": 0}}, "PBEsol against r²SCAN": {"on_each_member's_sign": {"agree": 3, "disagree": 0}, "on_each_pair's_order": {"agree": 3, "disagree": 0}, "mean_difference": -0.0267, "mean_absolute_difference_as_percent_of_the_mean_size": 1.4, "mean_absolute_difference_in_changes_between_members_as_percent_of_their_mean_size": 1.3}, "HSE06 against r²SCAN": {"on_each_member's_sign": {"agree": 2, "disagree": 0}, "on_each_pair's_order": {"agree": 1, "disagree": 0}, "mean_difference": 0.0, "mean_absolute_difference_as_percent_of_the_mean_size": 0.6, "mean_absolute_difference_in_changes_between_members_as_percent_of_their_mean_size": 5.7}}}, {"quantity": "shift from the substrate's own line, of a surface atom that the species has changed, in eV", "methods_and_checks": ["Plane-wave PAW DFT in VASP 6.6.1, as the difference of total energies with and without a core hole, corrected on a surface for the hole's periodic images. Each functional takes the same structure, which r²SCAN+rVV10 in our DFT code relaxed, mostly from a learned potential's proposal. Each element's binding energies are tied to one measured line, so the functionals' agreement on their size shows little, and it's their changes between members that test them. The runs have a frozen core, and on our test molecules r²SCAN's 2p shifts of Al, Si, P and S were on average 6 to 7% larger than all-electron PySCF's, by up to 0.6 eV, and some metals' were off by as large a share or more. A small shift whose initial- and final-state parts nearly cancel can be off by a larger one. A member with unlike atoms of an element gives the sort that its note names. Unless the quantity names an element, that atom can be of another element from one member to the next, as the one that binds comes first. Outside metals each face has its own zero, its vacuum level, so a change of binding energy between faces includes that of their potentials, and spectra wouldn't show it as it stands. Members can differ in their site and coverage, and their own records have the known errors."], "members": [{"member": "AlN(0001), with NH₂ on three in four of the top Al atoms and NH₃ on the rest", "note": "1s of surface N bonded to 2 H and Al, and to Al of the species; its own record has a doubt; its sort is unchecked against measurements. Its polar slab has a field that, by a PBEsol test of one ending, lowers the top's lines against the substrate's own by roughly 0.55 eV, which can be most of a shift.", "r²SCAN": 1.31, "HSE06": 1.27, "PBEsol": 1.15}, {"member": "β-Si₃N₄(0001) with 6.0 NH₂ and 6.0 NH per nm²", "note": "1s of surface N bonded to 2 H and Si, and to Al of the species; its sort is unchecked against measurements", "r²SCAN": 2.46, "HSE06": 2.49, "PBEsol": 2.28}, {"member": "TiN(111), with a full layer of NH in the places of the next N", "note": "1s of surface N bonded to H and 3 Ti, and to Al of the species; its sort is unchecked against measurements", "r²SCAN": -0.19, "RPBE": -0.25, "PBEsol": -0.31}], "agreement": {"margin": 0.1, "all methods": {"on_each_member's_sign": {"agree": 3, "disagree": 0}, "on_each_pair's_order": {"agree": 3, "disagree": 0}}, "PBEsol against r²SCAN": {"on_each_member's_sign": {"agree": 3, "disagree": 0}, "on_each_pair's_order": {"agree": 3, "disagree": 0}, "mean_difference": -0.153, "mean_absolute_difference_as_percent_of_the_mean_size": 11.6, "mean_absolute_difference_in_changes_between_members_as_percent_of_their_mean_size": 2.3}, "HSE06 against r²SCAN": {"on_each_member's_sign": {"agree": 2, "disagree": 0}, "on_each_pair's_order": {"agree": 1, "disagree": 0}, "mean_difference": -0.005, "mean_absolute_difference_as_percent_of_the_mean_size": 1.9, "mean_absolute_difference_in_changes_between_members_as_percent_of_their_mean_size": 6.1}}}]}